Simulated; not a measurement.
{"formula": "FeCoP", "space_group": "Pnma", "property": "phonon spectrum", "method": {"name": "harmonic phonons by finite displacements in r²SCAN", "program": "The DFT code for the forces and phonopy 4.13 for the interpolation, with our own scripts for the force constants and sums", "known_error": "In our tests on crystals that r²SCAN makes magnetic metals, the highest optical frequency at Γ, without any longitudinal shift, was typically 4% from the measured one and at worst 19% (12 crystals), but it gave a stable ferromagnet (hcp Co) a large imaginary mode in two programs."}, "notes": ["The force constants are from frozen waves at 9 distinct wavevectors, on a superlattice that is at least 13 Å across.", "The electrons are smeared by 0.15 eV, which weakens any anomaly that comes from the Fermi surface.", "The sums over the modes are given whether or not the crystal survives to each temperature, and leave out anharmonicity, thermal expansion, the electrons' part and the spins' part.", "The k-points can move a metal's low modes far: in our tests a denser mesh raised one by half in one metal, and made a large imaginary one real in another.", "An instability that the Fermi surface causes between the calculated wavevectors could be missed, as could a weak one to a uniform strain.", "The Debye temperature is that of a Debye spectrum with the same mean frequency, and can lie far from the usual one, which rests on the sound waves.", "The dispersion's lines are in the reciprocal axes of the conventional cell, and run from Γ up to the wave that doubles the primitive cell. A point with * is interpolated, which is least sure for the lowest branches, and can make a real mode imaginary.", "Wavevectors q are in the reciprocal axes of the conventional cell.", "The remaining notes are on the crystal's structure and ground state.", "r²SCAN can give a metal moments that are too large, or that the real one lacks, and can choose the wrong order."], "values": {"has_imaginary_modes": false, "highest_frequency_cm-1": 480, "optical_frequencies_at_gamma_cm-1": [137, 153, 171, 177, 189, 198, 201, 202, 204, 207, 216, 230, 235, 240, 242, 254, 256, 268, 268, 289, 319, 349, 361, 370, 372, 379, 382, 398, 400, 451, 456, 464, 480], "frequencies_at_zone_boundary_cm-1": {"q = (0, 0, 1/2)": [90, 90, 99, 99, 169, 169, 183, 183, 192, 192, 203, 203, 226, 226, 226, 226, 228, 228, 249, 249, 262, 262, 305, 305, 355, 355, 375, 375, 379, 379, 396, 396, 459, 459, 472, 472], "q = (1/2, 0, 0)": [101, 101, 119, 119, 140, 140, 166, 166, 178, 178, 198, 198, 219, 219, 223, 223, 245, 245, 261, 261, 262, 262, 301, 301, 370, 370, 382, 382, 382, 382, 392, 392, 462, 462, 472, 472], "q = (1/2, 0, 1/2)": [107, 107, 136, 136, 146, 146, 154, 154, 186, 186, 198, 198, 225, 225, 233, 233, 242, 242, 253, 253, 263, 263, 283, 283, 371, 371, 376, 376, 385, 385, 390, 390, 462, 462, 473, 473], "q = (0, 1/2, 0)": [157, 157, 168, 168, 172, 172, 183, 183, 185, 185, 196, 196, 207, 207, 225, 225, 230, 230, 249, 249, 270, 270, 318, 318, 358, 358, 375, 375, 392, 392, 392, 392, 464, 464, 465, 465], "q = (0, 1/2, 1/2)": [163, 163, 165, 165, 172, 172, 183, 183, 191, 191, 199, 199, 201, 201, 207, 207, 237, 237, 243, 243, 276, 276, 316, 316, 362, 362, 371, 371, 393, 393, 395, 395, 462, 462, 466, 466], "q = (1/2, 1/2, 1/2)": [164, 164, 164, 164, 178, 178, 178, 178, 188, 188, 188, 188, 203, 203, 203, 203, 240, 240, 240, 240, 306, 306, 306, 306, 359, 359, 359, 359, 397, 397, 397, 397, 463, 463, 463, 463], "q = (1/2, 1/2, 0)": [165, 165, 165, 165, 173, 173, 173, 173, 189, 189, 189, 189, 214, 214, 214, 214, 242, 242, 242, 242, 303, 303, 303, 303, 360, 360, 360, 360, 394, 394, 394, 394, 463, 463, 463, 463]}, "dispersion_cm-1": {"(ζ, 0, 0)": {"ζ = 0": [0, 0, 0, 137, 153, 171, 177, 189, 198, 201, 202, 204, 207, 216, 230, 235, 240, 242, 254, 256, 268, 268, 289, 319, 349, 361, 370, 372, 379, 382, 398, 400, 451, 456, 464, 480], "ζ = 1/4*": [53, 58, 77, 139, 143, 160, 172, 181, 188, 197, 198, 201, 213, 221, 222, 225, 243, 249, 254, 263, 263, 263, 293, 311, 358, 367, 373, 375, 382, 384, 394, 398, 458, 459, 464, 479], "ζ = 1/2": [101, 101, 119, 119, 140, 140, 166, 166, 178, 178, 198, 198, 219, 219, 223, 223, 245, 245, 261, 261, 262, 262, 301, 301, 370, 370, 382, 382, 382, 382, 392, 392, 462, 462, 472, 472]}, "(0, ζ, 0)": {"ζ = 0": [0, 0, 0, 137, 153, 171, 177, 189, 198, 201, 202, 204, 207, 216, 230, 235, 240, 242, 254, 256, 268, 268, 289, 319, 349, 361, 370, 372, 379, 382, 398, 400, 451, 456, 464, 480], "ζ = 1/4*": [91, 102, 150, 159, 161, 169, 171, 174, 191, 193, 195, 201, 206, 214, 222, 233, 235, 243, 247, 252, 254, 299, 300, 311, 353, 358, 373, 381, 385, 388, 390, 404, 456, 458, 466, 475], "ζ = 1/2": [157, 157, 168, 168, 172, 172, 183, 183, 185, 185, 196, 196, 207, 207, 225, 225, 230, 230, 249, 249, 270, 270, 318, 318, 358, 358, 375, 375, 392, 392, 392, 392, 464, 464, 465, 465]}, "(0, 0, ζ)": {"ζ = 0": [0, 0, 0, 137, 153, 171, 177, 189, 198, 201, 202, 204, 207, 216, 230, 235, 240, 242, 254, 256, 268, 268, 289, 319, 349, 361, 370, 372, 379, 382, 398, 400, 451, 456, 464, 480], "ζ = 1/4*": [47, 53, 95, 123, 135, 175, 179, 186, 196, 200, 201, 212, 212, 215, 228, 230, 237, 247, 249, 253, 263, 273, 283, 318, 351, 359, 371, 374, 380, 380, 397, 398, 454, 461, 464, 478], "ζ = 1/2": [90, 90, 99, 99, 169, 169, 183, 183, 192, 192, 203, 203, 226, 226, 226, 226, 228, 228, 249, 249, 262, 262, 305, 305, 355, 355, 375, 375, 379, 379, 396, 396, 459, 459, 472, 472]}}, "density_of_states": {"bin_width_cm-1": 25, "percent_of_modes": [0, 0, 1, 1, 2, 4, 10, 13, 11, 12, 5, 4, 4, 0, 10, 12, 1, 0, 11, 1]}, "mean_frequency_cm-1": 274, "mean_frequency_by_element_cm-1": {"Fe": 201, "Co": 261, "P": 360}, "debye_temperature_of_the_mean_frequency_K": 526, "widest_gap_cm-1": 43, "branch_groups": [{"branches": 24, "range_cm-1": [0, 319], "kinetic_energy_percent": {"Fe": 48, "Co": 40, "P": 12}}, {"branches": 8, "range_cm-1": [349, 408], "kinetic_energy_percent": {"P": 74, "Co": 20}}, {"branches": 4, "range_cm-1": [451, 480], "kinetic_energy_percent": {"P": 80, "Co": 19}}], "zero_point_energy_meV_per_atom": 51.0, "vibrational_free_energy_meV_per_atom": {"50 K": 51, "100 K": 50, "200 K": 40, "298 K": 22, "600 K": -75, "1000 K": -260}, "vibrational_entropy_J_per_K_mol_atoms": {"50 K": 0.7, "100 K": 4.5, "200 K": 14.1, "298 K": 22.0, "600 K": 38.0, "1000 K": 50.4}, "isochoric_heat_capacity_J_per_K_mol_atoms": {"50 K": 2.3, "100 K": 9.3, "200 K": 18.0, "298 K": 21.3, "600 K": 23.9, "1000 K": 24.6}, "isochoric_specific_heat_at_298_K_J_per_g_K": 0.439, "mean_on_site_force_constant_N_per_m": {"Fe": 144, "Co": 266, "P": 254}, "rms_displacement_along_one_axis_at_298_K_Å": {"Fe": 0.067, "Co": 0.057, "P": 0.06}, "rms_displacement_along_one_axis_at_0_K_Å": {"Fe": 0.04, "Co": 0.036, "P": 0.042}, "rms_displacement_by_axis_at_298_K_Å": {"Fe": {"a": 0.069, "b": 0.067, "c": 0.065}, "Co": {"a": 0.059, "b": 0.056, "c": 0.057}, "P": {"a": 0.063, "b": 0.06, "c": 0.057}}}, "structure": {"cell": {"a": 5.761, "b": 3.473, "c": 6.454}, "sites": [["Fe", "4c", 0.035, 0.25, 0.1608], ["Co", "4c", 0.1389, 0.25, 0.5655], ["P", "4c", 0.2613, 0.25, 0.8775]], "relaxed_in": "r²SCAN", "starting_structure": "a calculated one from the Materials Project"}, "ground_state": {"method": "r²SCAN", "program": "dft", "energy_above_hull_meV_per_atom": 0, "magnetic_order": "ferromagnetic"}, "notes_on_the_results": {"notes": ["The zone's boundary is listed only where a wave doubles the cell. The softest mode there has 44% of its kinetic energy on Fe, 38% on Co and 18% on P, and moves the atoms mostly along a. Fe moves furthest.", "The forces are those of its calculated ferromagnetic order at 0 K."]}, "run_times": {"this_property": ["r²SCAN single point, 69 runs (spin-polarised): from 26 s (12 atoms, 720 k-points) to 13 min (48 atoms, 180 k-points) on 16 vCPUs (AMD EPYC), summing to 5.0 h.", "phonopy, phonon spectrum and thermal properties from given force constants (12 atoms): 1 s on 4 vCPUs (AMD EPYC).", "phonopy, phonon density of states from given force constants (12 atoms): 2 s on 4 vCPUs (AMD EPYC).", "phonopy, phonon dispersion from given force constants (12 atoms): 2 s on 4 vCPUs (AMD EPYC).", "Together these used 80 vCPU-hours."]}}